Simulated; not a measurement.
{"formula": "MnPd8Bi2", "space_group": "Immm", "property": "orbital make-up of the electronic states", "method": {"name": "r²SCAN, with Löwdin's projections of the states", "program": "our DFT code", "known_error": "In our tests on 61 crystals, our DFT code and VASP agreed within 0.05 eV on a centre and 1 point on a share nine times in ten, but another choice of orbitals often changes a share by 10 to 60% of itself, and typically moves a centre by 0.1 eV, or by 0.3 for an early metal's d and 0.7 for a metal's p."}, "notes": ["Our DFT code projects the states on free atoms' orbitals, made orthogonal by Löwdin's method, and our own script averages over energy, so counts and shares are approximate.", "A shell's centre is the mean energy of the middle 80% of its filled states, over all its element's atoms, and its marks are the means around their 10% and 90% points. Its count includes its share of the bonds, so a formally empty shell has one too.", "Energies are from the Fermi level, and states are counted down to −12 eV, or −17 for Bi 6s and Bi 6p. A shell may have gaps between its marks, so its centre is a mean and needn't be a level. Weight in a distant band can pull a mark far out, and the centre too.", "Densities of states are of both spins, and are converged to about 5%, except beside narrow peaks and in dips. Those at the Fermi level are averaged over about 0.1 eV, so beside a steep edge they take in its tail.", "The rest of the states lies in shells that aren't named, such as most elements' outer s, or in no orbital, as between the atoms. Most metals' empty p shells aren't projected on, so their neighbours' counts and shares take in part of that weight.", "These states are calculated without spin–orbit coupling, which would split Bi 6p.", "The remaining notes are on the crystal's structure and ground state.", "r²SCAN can give a metal moments that are too large, or that the real one lacks, and can choose the wrong order."], "values": {"filled_shells": {"Mn 3d": {"electrons_per_atom": 5.4, "centre_eV": -3.07, "lower_mark_eV": -4.6, "upper_mark_eV": -1.3}, "Pd 4d": {"electrons_per_atom": 9.4, "centre_eV": -2.72, "lower_mark_eV": -4.6, "upper_mark_eV": -1.0}, "Bi 6s": {"electrons_per_atom": 1.7, "centre_eV": -11.4, "lower_mark_eV": -12.3, "upper_mark_eV": -4.1}, "Bi 6p": {"electrons_per_atom": 3.1, "centre_eV": -4.0, "lower_mark_eV": -5.7, "upper_mark_eV": -0.8}}, "states_at_the_fermi_level_per_eV_per_atom": 0.33, "mean_states_per_eV_per_atom_in_ranges_from_the_fermi_level": {"−1.5 to 0 eV": 1.07, "−0.3 to 0 eV": 0.43, "0 to 0.3 eV": 0.3, "0 to 1.5 eV": 0.39}, "shares_at_the_fermi_level_percent": {"Pd 4d": 51, "Bi 6p": 21, "Bi 6s": 5, "Mn 3d": 3, "the rest": 19}, "states_at_the_fermi_level_per_eV_per_atom_of_its_element": {"Mn 3d": 0.13, "Pd 4d": 0.23, "Bi 6s": 0.089, "Bi 6p": 0.39}}, "structure": {"cell": {"a": 4.005, "b": 7.852, "c": 12.096}, "sites": [["Mn", "2a", 0, 0, 0], ["Pd", "4h", 0, 0.2547, 0.5], ["Pd", "4j", 0.5, 0, 0.1607], ["Pd", "8l", 0, 0.2495, 0.1624], ["Bi", "4i", 0, 0, 0.34]], "relaxed_in": "r²SCAN", "starting_structure": "a calculated one from the Alexandria database"}, "ground_state": {"method": "r²SCAN", "program": "our DFT code", "energy_above_hull_meV_per_atom": 15, "magnetic_order": "antiferromagnetic"}, "notes_on_the_results": {"notes": ["Within 1.5 eV of the Fermi level the density of states, per eV and atom and averaged over about 0.1 eV, is highest (2.11) at the lower end of that range. Within 1.5 eV of the Fermi level it is lowest (0.30) at +0.15 eV."]}, "run_times": {"this_property": ["Our DFT code, r²SCAN single point with density of states (22 atoms, 135 k-points, 864-point k-mesh for the density of states, spin-polarised): 2.1 min on 16 vCPUs (AMD EPYC)."]}}